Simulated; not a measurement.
{"formula": "Ni3Sn2As2", "space_group": "R-3m", "property": "electric field gradients and quadrupole couplings", "method": {"name": "r²SCAN", "program": "our DFT code", "known_error": "In our tests on 74 crystals, 83 quadrupole couplings of various elements lay typically 10% from the measured ones, and within 25% four times in five, though small ones can be far off."}, "notes": ["The gradients are for atoms at rest. Vzz is the tensor's principal value of largest size. A coupling is the size of eQVzz/h, for the isotope's tabulated quadrupole moment Q (Stone, IAEA, INDC(NDS)-0833, 2021). A site's number counts its element's sites in the structure's order.", "Spin–orbit coupling is left out, which can move the gradients at and beside Sn. In our tests it moved some heavy elements' by next to nothing, and Bi's in Bi₂Se₃ by over half.", "The gradient at Ni is less sure than the known error says. In our repeats of gradients over 0.3 × 10²¹ V/m² that passed our other checks, our DFT code's and VASP's sizes differed by over a quarter at 17 of 48 sites of Ni and 12 of 44 of Ir, against 4% of all others."], "caution": "Some of these results are doubtful; see the notes after them.", "values": {"sites": {"Ni": {"Vzz_1e21_V_per_m2": 1.37, "asymmetry": 0.55, "isotope": "61Ni", "quadrupole_coupling_size_MHz": 5.36, "highest_NQR_line_MHz": 2.81}, "Sn1": {"Vzz_1e21_V_per_m2": -18.3, "asymmetry": 0.0}, "Sn2": {"Vzz_1e21_V_per_m2": 29.4, "asymmetry": 0.0}, "As": {"Vzz_1e21_V_per_m2": -15.0, "asymmetry": 0.0, "Vzz_axis": "along c", "isotope": "75As", "quadrupole_coupling_size_MHz": 113, "highest_NQR_line_MHz": 56.5}}}, "structure": {"cell": {"a": 5.302, "c": 14.141}, "sites": [["Ni", "9d", 0.5, 0, 0.5], ["Sn", "3a", 0, 0, 0], ["Sn", "3b", 0, 0, 0.5], ["As", "6c", 0, 0, 0.2899]], "relaxed_in": "r²SCAN", "starting_structure": "a calculated one from the Alexandria database"}, "ground_state": {"method": "r²SCAN", "program": "our DFT code", "energy_above_hull_meV_per_atom": 117, "magnetic_order": "none"}, "notes_on_the_results": {"notes": ["By Löwdin's projections, As's p orbital along the axis of Vzz holds 1.33 electrons, and the two across it 1.14 each on average. These counts move charge from anions to cations, so they compare only between sites with like neighbours, and to about 0.03 electron. In our tests an imbalance of under 0.2 electron followed the gradient poorly.", "At Ni, Sn1 and Sn2, a coarser mesh of k-points may change the gradient by up to a quarter, or by 0.04 × 10²¹ V/m² where it is small."]}, "run_times": {"this_property": ["Our DFT code, r²SCAN single point with electric field gradients (7 atoms, 3,584 k-points): 7 s on 16 vCPUs (AMD EPYC).", "Our DFT code, r²SCAN single point with electric field gradients (7 atoms, 12×12×12 k-mesh): 39 s on 4 vCPUs (Intel Xeon).", "Our DFT code, r²SCAN single point (7 atoms, 800 k-points): 29 s on 4 vCPUs (Intel Xeon).", "Together these used 6.4 vCPU-minutes."]}}